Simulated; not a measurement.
{"title": "Ligand's swap with surface hydrogen, on Si(100)-(2×1), with one H on each dimer atom: SiH₃(NSi₂H₆) swaps NSi₂H₆ for the hydrogen of Si–H", "sort": "ligand's swap with surface hydrogen", "process": "Steps of this sort occur in area-selective deposition. These molecules and this surface are one of many combinations that were calculated for comparison, and need not be a working process.", "equation": "Si–H* + SiH₃(NSi₂H₆) → Si–NSi₂H₆* + SiH₄", "notation": "A star marks what is bound to the surface. NSi₂H₆ is disilylamido.", "surface": "Si(100)-(2×1), with one H on each dimer atom", "molecules": ["SiH₃(NSi₂H₆), trisilylamine (TSA)"], "series": [{"series": "on Si(100)-(2×1), with one H on each dimer atom: SiH₃L swaps L for the hydrogen of Si–H", "what_changes": "the ligand L", "here": "NSi₂H₆"}], "method": {"slab": "The slab was cut from the bulk crystal, with 7 atomic layers and an H-capped back. The lowest 2 layers and their H are held. The cell has r²SCAN+rVV10's own lattice constants. This is the flat monohydride, whereas a wafer that was last cleaned in HF is rougher and richer in H. For this record DFT relaxed all but the 32 held atoms of the slab's 80 (Si₅₆H₂₄), in a periodic cell of 10.87 by 10.87 Å at 90° (1.18 nm²) that is 27.5 Å high. Any DFT that went into making the slab beforehand, as for its lattice constants, was done in our DFT code, another plane-wave PAW code.", "dft": "Plane-wave PAW DFT in VASP 6.6.1, with a cutoff of 500 eV, a 2×2 mesh of k-points shifted from Γ by 0.5 and 0.5 of a step, Gaussian smearing of 0.01 eV and a dipole correction. Each gas is one molecule in a box, at the same cutoff. The PAW datasets are VASP's H_GW, N_GW_new and Si, whose projectors are applied in real space on slabs. Structures were converged on r²SCAN+rVV10's own forces, to 0.03 eV/Å unless a doubt says otherwise, by our optimiser, in which a learned potential only chooses the next point. Each energy is then a single point from a fresh start, with its total moment held at a whole number. Where a closed shell on a slab had orbitals that polarise easily, or a narrow gap, a start with opposed moments was tried too, and a triplet if that won, if the gap was narrow or, in r²SCAN+rVV10, if one atom had filled and empty levels close together. A molecule with a small gap was tried at other total moments. Other methods began from r²SCAN+rVV10's moments, and on a slab kept an open shell's total. The lowest state is given, and that search can miss a lower one. The values in HSE06-D3(BJ), rev-vdW-DF2 and RPBE are such single points on r²SCAN+rVV10's structures, and not those methods' own minima or saddles. RPBE has no dispersion term, so can put a state that dispersion binds, as it does a large adsorbed molecule, far too high. Short launches in RPBE start each run, seed its spins, and print the charges of r²SCAN+rVV10's orbitals, which they then hold still. Their energies and forces, of which VASP can warn, aren't used.", "search": "Paths were searched with the potential PET-MAD (PET-MAD-S 1.6, learned from r²SCAN without spin), with D3(BJ) added. From 1 choice of reacting atoms it relaxed 210 poses with the bonds half made, tried to climb from 24 of them to saddles, and drove the bonds from 20 other starts, and found 41 paths, repeats included. A second learned potential made 125 further searches for saddles and relaxed 200 poses of the adsorbed gas. 3 of the lowest paths were then tried in DFT. The record gives one that runs downhill from the gas if there is one, and otherwise the lowest, preferring those without side reactions. Each saddle has a negative curvature in DFT, and was followed down on both sides. A lower path, or another reaction altogether, may exist. Any barrier between the gas and the path's start wasn't searched for in DFT.", "clusters": "A value “on a cluster” is the slab's in HSE06-D3(BJ), plus the named method's less HSE06-D3(BJ)'s on H19NSi7, which is cut from each structure around the reacting atoms, with H on its 8 cut bonds. A gas is its own cluster. Those runs are PySCF's, all-electron and scalar-relativistic (X2C), with density fitting and no counterpoise correction. The functionals are in x2c-TZVPPall with added diffuse functions, and the VV10 and rVV10 terms are evaluated on densities that were converged without them. CCSD(T) is on restricted Hartree–Fock orbitals in x2c-TZVPPall, with a frozen core, and without the empty natural orbitals that MP2 and HSE06 hardly fill. MP2 adds those orbitals and the step to x2c-QZVPPall with diffuse functions, without extrapolating. Whatever the cluster leaves out, such as most of a molecule's binding by dispersion, stays the hybrid's. As a test of the cut, the change from r²SCAN+rVV10 to HSE06-D3(BJ) in the barrier differs by 0.10 eV between cluster and slab, or 6% of that value. In six other cases, ωB97M-V's values on a cluster lay a mean 0.07 eV (6%) from its values on the whole slab in our DFT code, mostly binding more, and 0.19 eV (25%) for one adsorption.", "zero_point_terms": "They are harmonic, from the vibrations of 19 atoms at and around the reacting bonds, with all the others held. Each is for r²SCAN+rVV10's own states, and needn't suit a method whose value is between others. DFT's are from central differences of 0.03 Å, which soften the turning of an X–H, so that a free H₂'s or HF's reads up to about 200i cm⁻¹. "}, "known_errors": ["This sort of step hasn't been checked against measurements. Where 17 of our saddles' energies from the gas were set against experiments, mostly for small molecules on silicon and metals, r²SCAN+rVV10 was off by 0.38 eV on average (70% of their mean size), and too low in 16. On the same structures the error was 0.30 eV (55%) in rev-vdW-DF2, 0.28 eV (51%) in RPBE. These checks, and any counts of repeated searches, are from calculations in our DFT code, another code. On our DFT code's structures for 81 cases, VASP's barriers and energies differed from that code's by a mean 0.016 eV in r²SCAN+rVV10 (1.4% of their mean size), by 0.009 eV or less in HSE06-D3(BJ) and RPBE (under 1%), and by 0.031 eV in rev-vdW-DF2 (3%). In the 38 quickest of 64 cases that were repeated whole, r²SCAN+rVV10's values differed by a median 0.013 eV (1%). But three of those searches ended with another path or site, and had values up to fourfold, or 1.5 eV, apart.", "In 97 random steps of this kind, searched with one potential, a second search with twice the tries found a path more than 0.1 eV lower, or one with no barrier, in 16, where barriers averaged 0.9 eV. Three slower ones hadn't ended, and neither search can find a mechanism that wasn't among its routes.", "In our DFT code, a finer k-mesh moved barriers and reaction energies by under 0.01 eV on average (under 1%), and by 0.17 eV at most.", "Energies are electronic ones, extrapolated to no smearing, with no zero-point, thermal or entropy terms and no spin–orbit coupling. They hold for this slab and coverage, and the slab's size wasn't varied for this case."], "reacting_bonds": {"site_and_mechanism": "at a SiH bonded to three Si", "bonds_to_form": ["Si55–N86", "Si81–H79"], "bonds_to_break": ["Si55–H79"], "bonds_free_to_break_or_stay": ["Si81–N86"]}, "outcome": "One saddle was found on the path.", "values": [{"quantity": "barrier", "definition": "The energy of the saddle less that of the path's start.", "eV": {"r²SCAN+rVV10": 1.69, "CCSD(T) on a cluster": 1.77, "HSE06-D3(BJ)": 1.54, "rev-vdW-DF2": 1.54, "RPBE": 2.15, "ωB97M-V on a cluster": 1.69}, "agreement": "The slab's 3 methods with dispersion span 0.15 eV, or 9% of r²SCAN+rVV10's value.", "zero_point_term_to_add_eV": {"r²SCAN+rVV10": 0.01}}, {"quantity": "saddle's energy from the gas", "definition": "The energy of the saddle less that of the reactants apart. It's negative where the saddle lies below the gas's level.", "eV": {"r²SCAN+rVV10": 1.24, "CCSD(T) on a cluster": 1.19, "HSE06-D3(BJ)": 0.9, "rev-vdW-DF2": 1.06, "RPBE": 2.5, "ωB97M-V on a cluster": 1.09}, "agreement": "The slab's 3 methods with dispersion agree on the sign, and span 0.34 eV, or 27% of r²SCAN+rVV10's value. RPBE, without dispersion, has the same sign as r²SCAN+rVV10.", "zero_point_term_to_add_eV": {"r²SCAN+rVV10": 0.04}}, {"quantity": "reverse barrier", "definition": "The energy of the saddle less that of the path's end.", "eV": {"r²SCAN+rVV10": 1.55, "CCSD(T) on a cluster": 1.68, "HSE06-D3(BJ)": 1.48, "rev-vdW-DF2": 1.44, "RPBE": 1.81, "ωB97M-V on a cluster": 1.61}, "agreement": "The slab's 3 methods with dispersion span 0.11 eV, or 7% of r²SCAN+rVV10's value.", "zero_point_term_to_add_eV": {"r²SCAN+rVV10": 0.03}}, {"quantity": "largest rise", "definition": "Each method's own largest rise from one state to a later one, between the reactants and the products, among the states that it calculated. In r²SCAN+rVV10 it's from the path's start to the saddle.", "eV": {"r²SCAN+rVV10": 1.69, "CCSD(T) on a cluster": 1.77, "HSE06-D3(BJ)": 1.54, "rev-vdW-DF2": 1.54, "RPBE": 2.5, "ωB97M-V on a cluster": 1.69}, "agreement": "The slab's 3 methods with dispersion span 0.15 eV, or 9% of r²SCAN+rVV10's value.", "zero_point_term_to_add_eV": {"r²SCAN+rVV10": 0.01}}, {"quantity": "adsorption energy", "definition": "The energy of the path's start less that of the reactants apart. It's negative where the gas binds, before it reacts. Only places near the reacting sites were searched.", "eV": {"r²SCAN+rVV10": -0.44, "CCSD(T) on a cluster": -0.58, "HSE06-D3(BJ)": -0.64, "rev-vdW-DF2": -0.48, "RPBE": 0.36, "ωB97M-V on a cluster": -0.6}, "agreement": "The slab's 3 methods with dispersion agree on the sign, and span 0.20 eV, or 45% of r²SCAN+rVV10's value. RPBE, without dispersion, has the opposite sign to r²SCAN+rVV10.", "zero_point_term_to_add_eV": {"r²SCAN+rVV10": 0.03}}, {"quantity": "reaction energy", "definition": "The energy of the products apart less that of the reactants apart. It's negative where the step releases energy. The surface after was relaxed from this path's end, and may not be in its lowest form.", "eV": {"r²SCAN+rVV10": -0.15, "CCSD(T) on a cluster": -0.31, "HSE06-D3(BJ)": -0.34, "rev-vdW-DF2": -0.22, "RPBE": 0.48, "ωB97M-V on a cluster": -0.3}, "agreement": "The slab's 3 methods with dispersion agree on the sign, and span 0.19 eV, or 127% of r²SCAN+rVV10's value. RPBE, without dispersion, has the opposite sign to r²SCAN+rVV10.", "zero_point_term_to_add_eV": {"r²SCAN+rVV10": -0.03}}, {"quantity": "reaction energy before anything leaves", "definition": "The energy of the path's end less that of the reactants apart.", "eV": {"r²SCAN+rVV10": -0.31, "CCSD(T) on a cluster": -0.49, "HSE06-D3(BJ)": -0.58, "rev-vdW-DF2": -0.39, "RPBE": 0.7, "ωB97M-V on a cluster": -0.51}, "agreement": "The slab's 3 methods with dispersion agree on the sign, and span 0.27 eV, or 87% of r²SCAN+rVV10's value. RPBE, without dispersion, has the opposite sign to r²SCAN+rVV10.", "zero_point_term_to_add_eV": {"r²SCAN+rVV10": 0.0}}, {"quantity": "desorption energy of what leaves", "definition": "The energy of the products apart less that of the path's end. It includes the surface's relaxation afterwards, and no barrier to it was searched for.", "eV": {"r²SCAN+rVV10": 0.16, "CCSD(T) on a cluster": 0.18, "HSE06-D3(BJ)": 0.24, "rev-vdW-DF2": 0.17, "RPBE": -0.22, "ωB97M-V on a cluster": 0.21}, "agreement": "The slab's 3 methods with dispersion agree on the sign, and span 0.08 eV, or 50% of r²SCAN+rVV10's value. RPBE, without dispersion, has the opposite sign to r²SCAN+rVV10.", "zero_point_term_to_add_eV": {"r²SCAN+rVV10": -0.04}}], "rate_constants": {"about": "log₁₀ of rates in s⁻¹ over one saddle at one site, by harmonic transition-state theory. Each takes its method's energies, and r²SCAN+rVV10's quantum vibrations of the atoms that the zero-point terms cover, with those under 50 cm⁻¹ raised to that. The spread is that of the methods with dispersion. It isn't the whole error, since tunnelling, other paths, anharmonic motion and the other atoms' entropy are left out. None is given where a barrier is too low for the theory, or from a molecule that the method binds by under 3kT. They haven't been checked against measurements, and aren't rates of growth or etching.", "tables": [{"of": "From the gas over the saddle. It's for a free site and an ideal gas at 1 Torr, and holds while adsorbed molecules mostly desorb again. None is given where they would mostly fill the site.", "rates": [{"celsius": 100, "log10_per_second": {"r²SCAN+rVV10": -18.6, "CCSD(T) on a cluster": -17.9, "HSE06-D3(BJ)": -14.0, "rev-vdW-DF2": -16.1, "RPBE": -35.7, "ωB97M-V on a cluster": -16.6}, "spread_in_decades": 4.6}, {"celsius": 200, "log10_per_second": {"r²SCAN+rVV10": -14.9, "CCSD(T) on a cluster": -14.3, "HSE06-D3(BJ)": -11.3, "rev-vdW-DF2": -12.9, "RPBE": -28.3, "ωB97M-V on a cluster": -13.3}, "spread_in_decades": 3.6}, {"celsius": 300, "log10_per_second": {"r²SCAN+rVV10": -12.5, "CCSD(T) on a cluster": -12.0, "HSE06-D3(BJ)": -9.5, "rev-vdW-DF2": -10.8, "RPBE": -23.6, "ωB97M-V on a cluster": -11.1}, "spread_in_decades": 3.0}, {"celsius": 400, "log10_per_second": {"r²SCAN+rVV10": -10.7, "CCSD(T) on a cluster": -10.3, "HSE06-D3(BJ)": -8.2, "rev-vdW-DF2": -9.3, "RPBE": -20.2, "ωB97M-V on a cluster": -9.6}, "spread_in_decades": 2.5}]}, {"of": "From the path's start over the saddle. The molecule can desorb instead, so this doesn't rank gases by how readily they react.", "rates": [{"celsius": 100, "log10_per_second": {"r²SCAN+rVV10": -11.8, "CCSD(T) on a cluster": -13.0, "HSE06-D3(BJ)": -9.9, "rev-vdW-DF2": -9.8, "RPBE": null, "ωB97M-V on a cluster": -11.8}, "spread_in_decades": 3.2}, {"celsius": 200, "log10_per_second": {"r²SCAN+rVV10": -7.0, "CCSD(T) on a cluster": -7.9, "HSE06-D3(BJ)": -5.5, "rev-vdW-DF2": -5.4, "RPBE": null, "ωB97M-V on a cluster": -7.0}, "spread_in_decades": 2.5}, {"celsius": 300, "log10_per_second": {"r²SCAN+rVV10": -3.9, "CCSD(T) on a cluster": -4.7, "HSE06-D3(BJ)": -2.6, "rev-vdW-DF2": -2.6, "RPBE": null, "ωB97M-V on a cluster": -3.9}, "spread_in_decades": 2.1}, {"celsius": 400, "log10_per_second": {"r²SCAN+rVV10": -1.7, "CCSD(T) on a cluster": -2.4, "HSE06-D3(BJ)": -0.6, "rev-vdW-DF2": -0.6, "RPBE": null, "ωB97M-V on a cluster": -1.7}, "spread_in_decades": 1.8}]}, {"of": "Backwards from the path's end over the saddle. The molecule can desorb instead, so this doesn't rank gases by how readily they react.", "rates": [{"celsius": 100, "log10_per_second": {"r²SCAN+rVV10": -11.0, "CCSD(T) on a cluster": -12.8, "HSE06-D3(BJ)": -10.1, "rev-vdW-DF2": -9.6, "RPBE": null, "ωB97M-V on a cluster": -11.8}, "spread_in_decades": 3.2}, {"celsius": 200, "log10_per_second": {"r²SCAN+rVV10": -6.6, "CCSD(T) on a cluster": -8.0, "HSE06-D3(BJ)": -5.9, "rev-vdW-DF2": -5.5, "RPBE": null, "ωB97M-V on a cluster": -7.2}, "spread_in_decades": 2.5}, {"celsius": 300, "log10_per_second": {"r²SCAN+rVV10": null, "CCSD(T) on a cluster": null, "HSE06-D3(BJ)": -3.2, "rev-vdW-DF2": null, "RPBE": null, "ωB97M-V on a cluster": -4.3}}, {"celsius": 400, "log10_per_second": {"r²SCAN+rVV10": null, "CCSD(T) on a cluster": null, "HSE06-D3(BJ)": -1.3, "rev-vdW-DF2": null, "RPBE": null, "ωB97M-V on a cluster": null}}]}]}, "notes": ["Si55–H79 parted between intermediate 1 and the path's end, along a rough scan that rose by 0.01 eV at most and stayed below the highest saddle.", "Where two minima follow each other on the path, the saddle between them wasn't located. They can differ in conformation or in bonding.", "A separate search over sites and conformers found no product of this equation alone that lies more than 0.05 eV below this path's.", "HSE06-D3(BJ)'s exact exchange is on VASP's coarser grid (PRECFOCK = Fast). "], "states": {"about": "All of these are r²SCAN+rVV10's, unless a key names another method. An atom's number is its place in the cell, and a bonded neighbour is any atom within about 1.3 times the sum of the covalent radii, which at a saddle can be a mere contact. Energies count from the surface before the step, with any arriving gas far away. An imaginary wavenumber is from DFT's curvature along a direction that the optimiser's model gave, so its size is roughly a lower limit. Stiff vibrations are the harmonic ones above 1300 cm⁻¹, of the atoms around the reacting bonds alone. A slab's gap and edges are those of the whole thin slab at its k-points, surface states and underside included, so they aren't the material's own. Those points omit Γ, so they can overstate even the slab's gap, and serve only to compare states. Where a molecule has no bound empty level, its LUMO is a state of its box. The dipole is the whole cell's, and is positive where its positive end is on top. Bader's charges are left out where their basins were doubtful, and on a slab with covalent bonds between like atoms, where their signs can mislead. Hirshfeld's are on another scale, and are usually several times smaller. ", "in_order": [{"state": "the surface before the step", "is": "a minimum", "lengths_Å": {"Si55–H79": 1.49}, "stiff_vibrations_per_cm": [2153, 2159], "bonded_neighbours_Å": {"Si55": "H79 1.49, Si47 2.35, Si42 2.36, Si54 2.41", "H79": "Si55 1.49"}, "hirshfeld_charges_e": {"Si55": 0.07, "H79": -0.07}, "gap_eV": {"r²SCAN+rVV10": 1.69, "HSE06-D3(BJ)": 2.12}, "band_edges_from_the_vacuum_eV": {"r²SCAN+rVV10": {"highest_filled": -5.25, "lowest_empty": -3.56}, "HSE06-D3(BJ)": {"highest_filled": -5.5, "lowest_empty": -3.38}}, "dipole_e_Å": 0.04}, {"state": "the arriving gas", "is": "a molecule of Si₃NH₉", "lengths_Å": {"Si81–N86": 1.73}, "bonded_neighbours_Å": {"Si81": "H84 1.48, H83 1.48, H82 1.48, N86 1.73", "N86": "Si85 1.73, Si87 1.73, Si81 1.73"}, "hirshfeld_charges_e": {"Si81": 0.35, "N86": -0.35}, "homo_lumo_gap_eV": {"r²SCAN+rVV10": 5.71, "HSE06-D3(BJ)": 6.39}}, {"state": "the path's start", "is": "a minimum", "energy_eV": -0.44, "lengths_Å": {"Si55–N86": 4.11, "Si81–H79": 2.85, "Si55–H79": 1.49, "Si81–N86": 1.74}, "bonded_neighbours_Å": {"Si55": "H79 1.49, Si42 2.35, Si47 2.35, Si54 2.41", "H79": "Si55 1.49", "Si81": "H83 1.48, H84 1.48, H82 1.48, N86 1.74", "N86": "Si87 1.73, Si85 1.73, Si81 1.74"}, "hirshfeld_charges_e": {"Si55": 0.07, "H79": -0.07, "Si81": 0.34, "N86": -0.35}, "gap_eV": {"r²SCAN+rVV10": 1.69, "HSE06-D3(BJ)": 2.12}, "dipole_e_Å": 0.05}, {"state": "the saddle", "is": "a saddle", "energy_eV": 1.24, "lengths_Å": {"Si55–N86": 2.09, "Si81–H79": 2.0, "Si55–H79": 1.59, "Si81–N86": 1.83}, "angles_deg": {"H79–Si55–N86": 76, "Si81–N86–Si55": 98, "Si55–H79–Si81": 111, "N86–Si81–H79": 73}, "bonded_neighbours_Å": {"Si55": "H79 1.59, N86 2.09, Si54 2.39, Si42 2.40, Si47 2.52", "H79": "Si55 1.59", "Si81": "H84 1.48, H82 1.48, H83 1.50, N86 1.83", "N86": "Si85 1.79, Si87 1.79, Si81 1.83, Si55 2.09"}, "hirshfeld_charges_e": {"Si55": 0.11, "H79": -0.1, "Si81": 0.3, "N86": -0.28}, "gap_eV": {"r²SCAN+rVV10": 1.56, "HSE06-D3(BJ)": 1.96}, "dipole_e_Å": 0.34}, {"state": "intermediate 1", "is": "a minimum", "energy_eV": 1.23, "lengths_Å": {"Si55–N86": 1.96, "Si81–H79": 1.86, "Si55–H79": 1.66, "Si81–N86": 1.86}}, {"state": "the path's end", "is": "a minimum", "energy_eV": -0.31, "lengths_Å": {"Si55–N86": 1.75, "Si81–H79": 1.48, "Si55–H79": 3.77, "Si81–N86": 3.93}, "bonded_neighbours_Å": {"Si55": "N86 1.75, Si47 2.37, Si42 2.38, Si54 2.40", "H79": "Si81 1.48", "Si81": "H79 1.48, H84 1.48, H83 1.48, H82 1.48", "N86": "Si87 1.73, Si85 1.74, Si55 1.75"}, "hirshfeld_charges_e": {"Si55": 0.15, "H79": -0.07, "Si81": 0.28, "N86": -0.35}, "gap_eV": {"r²SCAN+rVV10": 1.65, "HSE06-D3(BJ)": 2.08}, "dipole_e_Å": 0.08}, {"state": "the surface after the step", "is": "a minimum", "lengths_Å": {"Si55–N86": 1.75}, "stiff_vibrations_per_cm": [2159, 2178, 2190, 2203, 2213, 2216, 2233], "bonded_neighbours_Å": {"Si55": "N86 1.75, Si42 2.37, Si47 2.38, Si54 2.40", "N86": "Si87 1.73, Si85 1.74, Si55 1.75"}, "hirshfeld_charges_e": {"Si55": 0.15, "N86": -0.35}, "gap_eV": {"r²SCAN+rVV10": 1.65, "HSE06-D3(BJ)": 2.08}, "band_edges_from_the_vacuum_eV": {"r²SCAN+rVV10": {"highest_filled": -5.16, "lowest_empty": -3.52}, "HSE06-D3(BJ)": {"highest_filled": -5.41, "lowest_empty": -3.33}}, "dipole_e_Å": 0.09}, {"state": "the leaving gas", "is": "a molecule of SiH₄", "lengths_Å": {"Si81–H79": 1.48}, "stiff_vibrations_per_cm": [2233, 2243, 2243, 2244], "bonded_neighbours_Å": {"H79": "Si81 1.48", "Si81": "H83 1.48, H82 1.48, H79 1.48, H84 1.48"}, "hirshfeld_charges_e": {"H79": -0.07, "Si81": 0.29}, "homo_lumo_gap_eV": {"r²SCAN+rVV10": 8.75, "HSE06-D3(BJ)": 9.01}}]}, "structures": {"about": "Positions in Å of the reacting groups and the atoms that hold them, with the vacuum along +z. The slab is periodic in its plane, so two bonded atoms may be printed a cell apart. The minima and saddles are r²SCAN+rVV10's.", "the path's start": "Si42 6.87 9.44 13.71; Si47 9.59 12.15 13.72; Si54 10.36 8.66 14.94; Si55 8.66 10.36 14.93; H79 8.26 10.73 16.31; Si81 7.39 11.44 18.93; H82 6.27 11.68 17.98; H83 6.92 11.75 20.30; H84 7.77 10.00 18.87; Si85 10.34 11.77 18.70; N86 8.75 12.42 18.48; Si87 8.43 13.93 17.67; H88 10.33 10.92 19.91; H89 10.77 10.94 17.54; H90 11.31 12.88 18.86; H91 7.18 14.51 18.23; H92 9.56 14.85 17.89; H93 8.23 13.74 16.21", "the saddle": "Si42 6.88 9.46 13.72; Si47 9.55 12.08 13.86; Si54 10.46 8.59 14.95; Si55 8.66 10.14 15.19; H79 7.97 9.12 16.20; Si81 7.52 10.03 17.92; H82 6.17 10.06 17.32; H83 7.41 10.78 19.21; H84 8.08 8.72 18.30; Si85 10.15 11.31 17.91; N86 8.61 11.17 17.00; Si87 7.71 12.68 16.67; H88 10.10 10.30 18.98; H89 11.27 11.01 17.00; H90 10.25 12.67 18.49; H91 7.01 13.05 17.91; H92 8.62 13.77 16.25; H93 6.77 12.29 15.60", "the path's end": "Si42 6.89 9.45 13.77; Si47 9.59 12.13 13.72; Si54 10.41 8.60 14.92; Si55 8.74 10.32 14.99; H79 8.07 7.70 17.62; Si81 7.18 7.75 18.80; H82 6.55 9.09 18.89; H83 7.96 7.49 20.03; H84 6.12 6.72 18.66; Si85 9.64 10.74 17.87; N86 8.41 10.79 16.65; Si87 7.10 11.91 16.84; H88 9.54 9.54 18.73; H89 10.99 10.75 17.25; H90 9.50 11.95 18.73; H91 6.70 12.03 18.26; H92 7.52 13.25 16.33; H93 5.96 11.42 16.02"}, "run_times": ["search for the step's paths with the learned potential PET-MAD and D3(BJ) (93 atoms): 2,851 s on 16 vCPUs (AMD EPYC).", "first guesses at the step's saddles with the learned potential PET-MAD and D3(BJ) (93 atoms): 255 s on 16 vCPUs (AMD EPYC).", "searches for saddles and their ends with a learned potential, and not DFT, 3 runs (93 atoms): 5 to 75 s each on one shared H100.", "relaxations with a learned potential, and not DFT, 2 runs (88 to 93 atoms): 17 to 20 s each on one shared H100.", "checks of the proposed structures with the learned potential PET-MAD and D3(BJ), 2 runs (93 atoms): 49 to 180 s each on 8 vCPUs (AMD EPYC).", "search for the lowest product with the learned potential PET-MAD and D3(BJ) (93 atoms): 360 s on 16 vCPUs (AMD EPYC).", "single points of a molecule or a capped cluster in HSE06-D3(BJ), ωB97M-V, r²SCAN+rVV10, in a triple-zeta basis, in PySCF, 7 runs (5 to 27 atoms): 14 to 305 s each on 8 vCPUs (AMD EPYC).", "CCSD(T) of a molecule or a capped cluster in a triple-zeta basis, with MP2 in a quadruple-zeta one, in PySCF, 3 runs (5 to 14 atoms): 8 to 60 s each on 8 vCPUs (AMD EPYC).", "CCSD(T) of a molecule or a capped cluster in a triple-zeta basis, with MP2 in a quadruple-zeta one, in PySCF, 4 runs (22 to 27 atoms): 304 to 994 s each on 16 vCPUs (AMD EPYC, Intel Xeon)."]}